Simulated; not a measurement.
{"formula": "Hg2In3TiCl6", "space_group": "C2/m", "property": "magnetic ground state among collinear orders", "method": {"name": "r²SCAN+U+rVV10 (U = 1.4 eV on Ti)", "program": "dft", "known_error": "On oxides and halides with a U in our tests, it told rightly whether a magnet has a net moment or is an antiferromagnet in 158 of 184, missed measured ordered moments by 0.3 μB on average, and gave an order to 10 of 11 that really have none. Its competing phases and elements may have used any of our builds. Put on one zero, their energies agreed within 0.13 meV per atom in nine of ten, but about one magnetic run in fifty ended in another state."}, "notes": ["The moments are spins alone, and a site's is that within a sphere whose radius is about 0.4 of its atom's shortest bond.", "The values with spin–orbit coupling rest on a further run, with no atom moved and the spins started along c. All the others leave it out.", "The ground state's two gaps alone don't show whether spin–orbit coupling has inverted the bands.", "A U can give moments to a compound with one d electron that really has none, as it does the metal SrVO₃, and VO₂, whose ions really pair."], "caution": "Some of these results are doubtful; see the notes after them.", "values": {"magnetic_order": "ferromagnetic", "kind_of_order_is_decided_in_this_method": false, "net_moment_μB_per_formula_unit": 1.0, "magnetisation_T": 0.034, "site_moments_μB": {"Ti": 0.85}, "with_spin_orbit": {"sizes_of_spin_moments_μB": {"Ti": 0.85}, "net_spin_moment_μB_per_formula_unit": 1.0}, "without_it_on_the_same_k_points": {"sizes_of_spin_moments_μB": {"Ti": 0.85}, "net_spin_moment_μB_per_formula_unit": 1.0}, "list_of_orders": [{"order": "spins opposed in none of the Ti–Ti pairs at 6.20 Å, all at 7.50 Å and half at 8.35 Å", "energy_meV_per_magnetic_atom": -0.3}, {"order": "spins opposed in all of the Ti–Ti pairs at 6.20 Å, all at 7.50 Å and half at 8.35 Å", "energy_meV_per_magnetic_atom": -0.2}, {"order": "spins opposed in none of the Ti–Ti pairs at 6.20 Å, none at 7.50 Å and all at 8.35 Å", "energy_meV_per_magnetic_atom": -0.2}, {"order": "spins opposed in all of the Ti–Ti pairs at 6.20 Å, none at 7.50 Å and all at 8.35 Å", "energy_meV_per_magnetic_atom": -0.1}, {"order": "parallel spins", "energy_meV_per_magnetic_atom": 0}]}, "structure": {"cell": {"a": 14.913, "b": 7.499, "c": 6.197, "beta": 91.73}, "sites": [["Hg", "4i", 0.1501, 0, 0.755], ["In", "2a", 0, 0, 0], ["In", "4f", 0.25, 0.25, 0.5], ["Ti", "2d", 0, 0.5, 0.5], ["Cl", "4i", 0.3719, 0, 0.2504], ["Cl", "8j", 0.0742, 0.269, 0.2854]], "relaxed_in": "r²SCAN+U+rVV10 (U = 1.4 eV on Ti)", "starting_structure": "a calculated one from the Alexandria database"}, "ground_state": {"method": "r²SCAN+U+rVV10", "program": "dft", "energy_above_hull_meV_per_atom": 75}, "notes_on_the_results": {"notes": ["By their coarse meshes of k-points, the list's energies can be several meV off.", "The magnetic order is undecided, since the lowest states are too close to rank with confidence. One of them has opposed spins and no net moment, and the values are for another.", "No state is clearly lower than this one, of those found from 11 collinear starts. The list's distances and energies, per Ti, are from rougher runs with fewer k-points, on the structure relaxed from parallel spins. With the full k-points, and relaxed only where that promised a gain, the best other state lies 0.3 meV per Ti lower. That is so slight that parallel spins are shown by convention. The list leaves out further states, from +0.1 up.", "The electrons with a U may settle in several states, and this is the lowest that a search found in this cell.", "The crystal comes out as a metal with its U, which suits insulators: a U favours moments, and an order of charges or orbitals that would open a gap can be missed."]}}